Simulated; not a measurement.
{"formula": "Li4TlF7", "space_group": "F-43m", "property": "effective masses", "method": {"name": "r²SCAN without spin–orbit coupling or phonons, as the bare bands' conductivity masses, averaged over each edge's carriers at 300 K", "program": "The DFT code and BoltzTraP2 26.3.1", "known_error": "We have no test on bands as narrow as its holes', whose masses depend strongly on the functional, and whose real carriers often hop as small polarons, while in our tests the electrons' masses of 12 semiconductors were 8% off HSE06's."}, "notes": ["The distance to the next band is the least at one k-point, among the states within 0.1 eV of the edge.", "The remaining notes are on the crystal's structure and ground state.", "The gap of a halide in r²SCAN is typically 25 to 35% too narrow, by our tests."], "values": {"electron_mass_mₑ": 0.89, "electron_density_of_states_mass_mₑ": 0.86, "effective_density_of_conduction_states_at_300_K_per_cm3": 2e+19, "conduction_bottom_at": "Γ", "distance_to_the_next_conduction_band_eV": "over 5", "hole_mass_mₑ": 6.8, "hole_density_of_states_mass_mₑ": 20, "effective_density_of_valence_states_at_300_K_per_cm3": 2.3e+21, "valence_top_at": "Γ", "distance_to_the_next_valence_band_eV": 0.0}, "structure": {"cell": {"a": 8.606}, "sites": [["Li", "16e", 0.3738, 0.3738, 0.3738], ["Tl", "4a", 0, 0, 0], ["F", "4c", 0.25, 0.25, 0.25], ["F", "24f", 0.2528, 0, 0]], "relaxed_in": "r²SCAN", "starting_structure": "a calculated one, made by putting other elements into a structure from the Materials Project or the Crystallography Open Database and relaxing it with the learned potential PET-OMat"}, "ground_state": {"method": "r²SCAN", "program": "dft", "energy_above_hull_meV_per_atom": 34, "magnetic_order": "none"}, "notes_on_the_results": {"notes": ["Electrons, whose edge lies at Γ: 0.89 mₑ in all directions. Their density-of-states mass, with all bands and valleys, is 0.86 mₑ. At the edge's own wavevector, the next band lies 5.21 eV higher. Among the states within 0.1 eV of the edge, that vertical distance falls to about 5.09 eV.", "Two bands meet at the valence top, to within 5 meV."]}, "run_times": {"this_property": ["r²SCAN single point with band energies, 4 runs (12 atoms, 4×4×4 k-mesh): from 4 s (bands at 1 k-point) to 14 s (bands at 111 k-points) on 4 vCPUs (AMD EPYC), summing to 36 s.", "r²SCAN single point with band energies, 2 runs (12 atoms, 4×4×4 k-mesh, bands at 320 k-points): 7 to 14 s each on 16 vCPUs (AMD EPYC).", "BoltzTraP2, band interpolation and Boltzmann transport (12 atoms, 6 bands, 199 irreducible k-points): 6 s on 4 vCPUs (Intel Xeon).", "Together these used 8.4 vCPU-minutes."]}}